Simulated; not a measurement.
{"formula": "LiPN2", "space_group": "I-42d", "property": "band gap", "method": {"name": "HSE06, without phonons or spin–orbit coupling, but for the values that name the coupling", "program": "dft"}, "notes": ["Coordinates of k are in the reciprocal axes of the conventional cell."], "values": {"band_gap_eV": 5.14, "gap_type": "indirect", "valence_top_at": "zone-boundary point k = (0.5, 0, 0.5)", "conduction_bottom_at": "Γ", "least_direct_gap_eV": 6.04, "least_direct_gap_at": "Γ", "band_gap_with_spin_orbit_eV": 5.14}, "structure": {"cell": {"a": 4.527, "c": 7.252}, "sites": [["Li", "4a", 0, 0, 0], ["P", "4b", 0, 0, 0.5], ["N", "8d", 0.3314, 0.25, 0.125]], "relaxed_in": "r²SCAN", "starting_structure": "a measured one from the Crystallography Open Database"}, "ground_state": {"method": "r²SCAN", "program": "dft", "energy_above_hull_meV_per_atom": 0, "band_gap_eV": 4.35, "magnetic_order": "none"}, "notes_on_the_results": {"notes": ["Spin–orbit coupling doesn't change the gap in r²SCAN on this structure, and so is taken not to change HSE06's."], "on_the_method": {"known_error": "In our tests on crystals other than halides to which it gave 4 to 6 eV, HSE06 missed 14 measured band gaps by 0.4 eV on average, nearly always too narrow, and 28 edges of absorption by as much, either way."}}, "run_times": {"this_property": ["HSE06 single point with band energies (8 atoms, 75 k-points, bands at 3 k-points): 7 s on 16 vCPUs (AMD EPYC).", "r²SCAN+SOC single point with band energies (8 atoms, 5×5×5 k-mesh, with a search for the band edges over many further k-points): 6 s on 16 vCPUs (AMD EPYC).", "Together these used 3.5 vCPU-minutes.", "Of these, the runs added for a study of the band edges with spin–orbit coupling (methods run: r²SCAN+SOC) used 96 vCPU-seconds.", "A calculation may also rest on runs that weren't added for it."]}}